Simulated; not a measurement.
{"formula": "Cs2CuNbSe4", "space_group": "Fddd", "property": "relaxed structure and ground state", "method": {"name": "HSEsol", "program": "dft", "in_general": "The crystal is relaxed with density functional theory in a plane-wave PAW code, using HSEsol, a hybrid of PBEsol with a quarter of exact exchange at short range, with spin. DFT starts from a learned potential's guess (PET-MAD or PET-OMat) where that lies near the starting structure, and from the starting structure too where the guess goes far. A few collinear magnetic orders are tried wherever a moment survives, and the relaxation keeps the starting symmetry unless such an order lowers it. All this is at 0 K, for perfectly ordered crystals, without zero-point energy, spin–orbit coupling, a Hubbard U or long-range dispersion forces. Here r²SCAN relaxes each crystal first and searches its magnetic orders. HSEsol then relaxes it again on a coarser k-mesh, and its energy is corrected to the usual mesh by the change that r²SCAN shows between the two. In HSE06, where we tested it, that leaves an error of about 2 meV per atom in an insulator, and up to 20 in a metal. Where both functionals give a crystal no moments and a gap of over 0.15 eV, and r²SCAN shows that the coarser mesh displaces its structure, that is corrected in the same way.", "caveats": ["HSEsol keeps HSE06's screening length, which HSE06's authors chose partly by its agreement with 13 solids' measured band gaps, and this crystal may have been among them."]}, "structure": {"origin_choice": 2, "cell": {"a": 5.745, "b": 14.543, "c": 25.33}, "sites": [["Cs", "16g", 0.125, 0.125, 0.4468], ["Cu", "8a", 0.125, 0.125, 0.125], ["Nb", "8b", 0.125, 0.125, 0.625], ["Se", "32h", 0.1191, 0.2805, 0.9289]], "relaxed_in": "HSEsol", "starting_structure": "a measured one from the Crystallography Open Database", "before_relaxation": {"space_group": "Fddd", "origin_choice": 2, "cell": {"a": 5.804, "b": 14.486, "c": 25.418}, "sites": [["Cs", "16g", 0.125, 0.125, 0.4469], ["Cu", "8a", 0.125, 0.125, 0.125], ["Nb", "8b", 0.125, 0.125, 0.625], ["Se", "32h", 0.1181, 0.2796, 0.9292]]}}, "values": {"volume_Å3_per_atom": 33.07, "density_g_per_cm3": 4.63, "formation_energy_eV_per_atom": -1.123, "band_gap_eV": 2.57, "least_direct_gap_eV": 2.93, "magnetic_order": "none"}, "measured": ["Measured at 293 K: a = 5.804 Å, b = 14.486 Å and c = 25.418 Å (Rumpf et al., European Journal of Solid State and Inorganic Chemistry 34, 1187, 1997; COD 4030903). The relaxed volume is 1.0% smaller. In the measured cell, the relaxed fractional coordinates put every atom within 0.02 Å of its measured place."], "notes_on_the_results": {"notes": ["Relaxed Cs₂CuNbSe₄: space group Fddd, 16 atoms in the primitive cell, 33.07 Å³ per atom, 4.63 g/cm³", "Neighbours: Cs has 8 Se (2 at 3.66, 4 at 3.71 and 2 at 3.91 Å). Cu has 4 Se at 2.43 Å and 2 Nb at 2.87 Å [CuSe₄ tetrahedron, angles 106 to 112°]. Nb has 4 Se at 2.39 Å and 2 Cu at 2.87 Å [NbSe₄ tetrahedron]. Se has 1 Nb at 2.39 Å, 1 Cu at 2.43 Å (Nb–Se–Cu 73°) and 4 Cs (1 at 3.66, 2 at 3.71 and 1 at 3.91 Å).", "Formation energy: −1.123 eV per atom, from bcc Cs (space group Im-3m), fcc Cu (space group Fm-3m), bcc Nb (space group Im-3m) and trigonal Se (space group P3_121).", "Magnetism: no moments.", "r²SCAN had relaxed the crystal to 34.46 Å³ per atom.", "Band gap (HSEsol): 2.57 eV, indirect, from a point near k = (0.53, 0.13, 0.93) to Γ. The least direct gap is 2.93 eV, at Γ. On this structure r²SCAN's gap is 1.95 eV, and its least direct gap is 2.29 eV. Here k is in the reciprocal axes of the conventional cell."]}, "run_times": {"this_calculation": ["r²SCAN single point, 4 runs (16 atoms): from 9 s (15 k-points) to 25 s (80 k-points) on 4 vCPUs (AMD EPYC), summing to 74 s.", "r²SCAN relaxation (16 atoms, 20 k-points, 5 steps): 24 s on 4 vCPUs (AMD EPYC).", "HSEsol relaxation (16 atoms, 15 k-points, 5 steps): 5.4 min on 16 vCPUs (AMD EPYC).", "r²SCAN single point with band energies, 3 runs (16 atoms, 20 k-points): from 9 s (bands at 41 k-points) to 15 s (bands at 45 k-points) on 16 vCPUs (AMD EPYC), summing to 33 s.", "r²SCAN single point with band energies (16 atoms, 20 k-points, bands at 15 k-points): 17 s on 4 vCPUs (AMD EPYC).", "HSEsol single point with band energies (16 atoms, 24 k-points, bands at 3 k-points): 3.0 min on 32 vCPUs (Intel Xeon).", "Together these used 3.3 vCPU-hours."]}}